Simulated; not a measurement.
{"material": "amorphous Hf₀.₇Mg₀.₃O₁.₇ on monolayer WSe₂", "family": "amorphous insulators on monolayer channels", "design": {"channel": "WSe2", "host": "Hf", "guest": "Mg", "share": 0.3, "nitrogen": 0}, "what": "one periodic stack of amorphous Hf₀.₇Mg₀.₃O₁.₇ and monolayer WSe₂, with two interfaces", "formula": "Hf33Mg14W12H8O84Se24", "method": "A stack is periodic, with one perfect trigonal prismatic sheet of 12 formula units between the two faces of a film of the insulator. The film was melted and quenched alone by the learned potential PET-MAD, with every mass set to 25 u, and four hydrogens on each face, which extra anions balance (two H₂O in an oxide). Restraints kept it within 21 Å, the anions apart, and each hydrogen on an anion near its face. That potential, with D3's dispersion, laid the sheet on the film and set the stack's height. Then r²SCAN+rVV10 relaxed its atoms for up to about eight steps at Γ, and r²SCAN at one other k-point lined up the sheet and the film's middle by the potentials at their atoms. The insulator's edges are medians over 6 cells of the glass alone, which PET-MAD quenched and r²SCAN relaxed. They are from PBE0 with 1/ε∞ of exact exchange, in one snapshot of PET-MAD's zero-point and 300 K vibrations. The sheet is cut from the 2H crystal, as r²SCAN+rVV10 relaxes that. Its edges are the free sheet's in HSE06, each moved as spin–orbit coupling moves r²SCAN's. The code is our DFT code, but for the crystal, the spin–orbit shifts and the glass's ε∞, which are VASP's.", "check_against_measurements": {"summary": "This method failed its check, against 20 barriers for holes by photoemission on MoS₂ and WS₂ of one or more layers. A change of insulator was 1.31 eV off (root mean square), where 0.5 was allowed and predicting no change gives 1.28. The values were 1.0 eV off, and the worst, one each of TiO₂ and ZnO, 2.5 eV. Three changes of channel on silica were 0.95 eV off, against 0.57. Six conduction edges by internal photoemission were from 0.4 eV too low to 1.4 eV too high. These figures are from before hydrogen was tethered to the anions in the melt. The channel's gap, which the barrier for electrons subtracts, is unchecked, as are the density, the permittivity and the bonds.", "properties": {}}, "caveats": ["The barriers rest on the dipoles of the film's faces, which the potential and the assumed amount of hydrogen set, and the standard errors leave that out. The potential feels no long-range field, and nothing keeps a film unpolarised. So a stack's barriers are for the film's middle, between faces whose own can differ by 2 eV. An insulator that is grown on a sheet may meet it quite differently, and its screening of the sheet's gap isn't included.", "A stack has a gap if r²SCAN gives it over 0.3 eV at its one k-point. The others are averaged in, and the mean is unsound if they are the majority.", "By our own rule, a cell is partly crystallised if its cations' strongest Bragg peak is over half a perfect crystal's. Glassy ones have 0.15 to 0.4 of it, and some lie between.", "The hybrid's gaps of these glasses can miss those of real films by about 2 eV either way. Silica's is 9.9 eV against a measured 8.9 (Afanas'ev and Stesmans, 2000).", "The quick quench leaves defects in some films, such as molecules of water, or silicon with under four anions."], "this_stack": {"electron_barrier_ev": 1.637, "hole_barrier_ev": 2.688, "r2scan_gap_at_one_k_point_ev": 2.287}, "mean_of_all_stacks": {"electron_barrier_ev": 1.982, "hole_barrier_ev": 2.342, "percent_with_a_gap": 100.0}, "partly_crystallised": false, "strongest_bragg_peak_of_the_cations": 0.239, "closest_pair_across_without_hydrogen": {"atoms": "Se–O", "angstrom": 2.91}, "hydrogens_on_no_anion": 0, "oxygens_with_two_or_more_hydrogens": 1, "quench_ps": 14.4, "structure_from_learned_potential": {"lattice_angstrom": [[11.424, 0.0, 0.0], [-5.712, 9.894, 0.0], [0.0, 0.0, 25.645]], "sites_fractional": [["W", 0.1656, 0.663, 0.0607], ["Se", 0.8317, 0.3295, 0.9959], ["Se", 0.8334, 0.3299, 0.126], ["W", 0.3323, 0.9958, 0.0616], ["Se", 0.9988, 0.663, 0.9964], ["Se", 0.9993, 0.6632, 0.1259], ["W", 0.1653, 0.1619, 0.0615], ["Se", 0.833, 0.8297, 0.9964], ["Se", 0.8328, 0.8302, 0.1265], ["W", 0.3329, 0.4954, 0.0611], ["Se", 0.9993, 0.1617, 0.996], ["Se", 0.999, 0.1635, 0.126], ["W", 0.4998, 0.8305, 0.0615], ["Se", 0.1666, 0.4961, 0.9959], ["Se", 0.1648, 0.4946, 0.124], ["W", 0.4993, 0.3295, 0.0614], ["Se", 0.1662, 0.9957, 0.9966], ["Se", 0.166, 0.9962, 0.1267], ["W", 0.6672, 0.6633, 0.0615], ["Se", 0.3322, 0.3278, 0.9969], ["Se", 0.3324, 0.3297, 0.1262], ["W", 0.8326, 0.9964, 0.0614], ["Se", 0.5007, 0.6641, 0.9974], ["Se", 0.4993, 0.6626, 0.1257], ["W", 0.6665, 0.1631, 0.0614], ["Se", 0.333, 0.8299, 0.9965], ["Se", 0.3318, 0.8284, 0.1262], ["W", 0.8322, 0.4959, 0.0613], ["Se", 0.4992, 0.1625, 0.9967], ["Se", 0.4994, 0.163, 0.1259], ["W", 0.9993, 0.8302, 0.0615], ["Se", 0.6657, 0.496, 0.9965], ["Se", 0.6658, 0.4962, 0.1263], ["W", 0.9978, 0.3283, 0.0603], ["Se", 0.6662, 0.9965, 0.9965], ["Se", 0.666, 0.9965, 0.1265], ["O", 0.9491, 0.1853, 0.7165], ["Hf", 0.7612, 0.0587, 0.7393], ["O", 0.1857, 0.5601, 0.8339], ["O", 0.5678, 0.7873, 0.3843], ["Hf", 0.2969, 0.6293, 0.2826], ["O", 0.1373, 0.4384, 0.3107], ["Mg", 0.4682, 0.948, 0.2888], ["Mg", 0.9679, 0.9262, 0.3149], ["O", 0.186, 0.9771, 0.4695], ["O", 0.9778, 0.4528, 0.7475], ["O", 0.0754, 0.1522, 0.4619], ["O", 0.1706, 0.9965, 0.3225], ["O", 0.735, 0.8984, 0.7052], ["O", 0.4401, 0.0831, 0.252], ["Hf", 0.524, 0.728, 0.5421], ["Hf", 0.4818, 0.4235, 0.3439], ["Hf", 0.1992, 0.5889, 0.5182], ["O", 0.4111, 0.1048, 0.7496], ["Hf", 0.1986, 0.7389, 0.6545], ["O", 0.1246, 0.6334, 0.5851], ["O", 0.6566, 0.5662, 0.311], ["O", 0.1944, 0.3568, 0.7557], ["O", 0.2331, 0.4026, 0.6533], ["O", 0.0137, 0.121, 0.3251], ["Mg", 0.589, 0.7369, 0.7405], ["Hf", 0.9717, 0.8268, 0.7112], ["Hf", 0.8405, 0.5157, 0.7292], ["Mg", 0.3564, 0.4943, 0.4373], ["O", 0.6455, 0.0821, 0.3356], ["O", 0.3354, 0.5715, 0.5658], ["Hf", 0.1706, 0.8259, 0.3322], ["O", 0.3914, 0.495, 0.8903], ["Mg", 0.4004, 0.7866, 0.4071], ["O", 0.4956, 0.3864, 0.7032], ["O", 0.6242, 0.3642, 0.5189], ["O", 0.3617, 0.3807, 0.4968], ["O", 0.1617, 0.8793, 0.6871], ["O", 0.8899, 0.9561, 0.5585], ["O", 0.9066, 0.6077, 0.518], ["O", 0.0085, 0.4744, 0.4556], ["Hf", 0.6865, 0.7503, 0.4334], ["Hf", 0.1385, 0.6456, 0.7774], ["O", 0.7798, 0.9206, 0.2986], ["O", 0.5163, 0.6236, 0.6792], ["O", 0.177, 0.4127, 0.4109], ["O", 0.2169, 0.7693, 0.4897], ["Hf", 0.0417, 0.7757, 0.4732], ["Hf", 0.2666, 0.1888, 0.4644], ["O", 0.6399, 0.6383, 0.5048], ["Hf", 0.3716, 0.4561, 0.7106], ["O", 0.7727, 0.6586, 0.7115], ["Hf", 0.0077, 0.2862, 0.4551], ["O", 0.9429, 0.2729, 0.3797], ["O", 0.9634, 0.3797, 0.6356], ["O", 0.8596, 0.1539, 0.5053], ["O", 0.7346, 0.4281, 0.661], ["O", 0.5118, 0.2613, 0.3458], ["O", 0.034, 0.7222, 0.3983], ["Mg", 0.4821, 0.2549, 0.5717], ["O", 0.4598, 0.0702, 0.5528], ["O", 0.7958, 0.6168, 0.6015], ["O", 0.9746, 0.7534, 0.3024], ["O", 0.4257, 0.1559, 0.4503], ["O", 0.6661, 0.7421, 0.5968], ["O", 0.2638, 0.1703, 0.5554], ["O", 0.234, 0.6717, 0.3631], ["O", 0.4954, 0.7908, 0.2792], ["O", 0.2774, 0.8359, 0.7786], ["O", 0.4879, 0.8649, 0.5676], ["O", 0.1663, 0.251, 0.8438], ["Mg", 0.5642, 0.4591, 0.4757], ["Hf", 0.8184, 0.7472, 0.5463], ["O", 0.6663, 0.867, 0.4917], ["O", 0.5162, 0.1833, 0.6367], ["O", 0.0589, 0.9814, 0.7611], ["Hf", 0.9088, 0.2299, 0.5792], ["O", 0.2657, 0.7943, 0.2734], ["Mg", 0.8953, 0.0003, 0.4829], ["Hf", 0.2819, 0.461, 0.8288], ["Hf", 0.5411, 0.132, 0.3882], ["O", 0.4146, 0.5578, 0.3246], ["Hf", 0.6291, 0.5479, 0.6469], ["O", 0.3765, 0.9567, 0.3588], ["Hf", 0.0562, 0.4946, 0.3727], ["O", 0.4338, 0.5706, 0.7778], ["O", 0.4663, 0.4191, 0.6004], ["O", 0.0693, 0.2012, 0.5944], ["O", 0.3115, 0.2969, 0.3967], ["Hf", 0.5399, 0.0243, 0.6178], ["O", 0.0413, 0.8501, 0.5549], ["Hf", 0.363, 0.9764, 0.4909], ["O", 0.7524, 0.5131, 0.4244], ["O", 0.9859, 0.6884, 0.77], ["Mg", 0.2283, 0.9749, 0.7591], ["Mg", 0.3434, 0.1397, 0.2991], ["Hf", 0.0663, 0.3816, 0.6985], ["Mg", 0.6857, 0.0426, 0.4665], ["Mg", 0.7835, 0.9226, 0.6304], ["O", 0.3186, 0.5367, 0.2207], ["O", 0.0986, 0.5702, 0.2371], ["Mg", 0.4446, 0.9472, 0.7388], ["O", 0.3732, 0.6584, 0.4724], ["Hf", 0.5607, 0.2476, 0.7113], ["O", 0.699, 0.3593, 0.7647], ["O", 0.8064, 0.0074, 0.4162], ["Hf", 0.1704, 0.2971, 0.3411], ["Mg", 0.0556, 0.1513, 0.7799], ["Hf", 0.9068, 0.5225, 0.5995], ["O", 0.8619, 0.0801, 0.8087], ["O", 0.2082, 0.6125, 0.7064], ["O", 0.9887, 0.6349, 0.6676], ["O", 0.3971, 0.8815, 0.6641], ["O", 0.8507, 0.3613, 0.5504], ["O", 0.4955, 0.9627, 0.4461], ["O", 0.3179, 0.3008, 0.2958], ["O", 0.1134, 0.3828, 0.526], ["O", 0.5375, 0.5436, 0.4126], ["Hf", 0.7856, 0.4051, 0.478], ["Hf", 0.6169, 0.7385, 0.3167], ["Hf", 0.0756, 0.0215, 0.5879], ["O", 0.5678, 0.8883, 0.7763], ["O", 0.626, 0.0971, 0.7066], ["O", 0.7443, 0.076, 0.6129], ["Hf", 0.2722, 0.3658, 0.5747], ["O", 0.8834, 0.8205, 0.4699], ["O", 0.7965, 0.7714, 0.3699], ["Hf", 0.8382, 0.6142, 0.3519], ["O", 0.7064, 0.2237, 0.4394], ["O", 0.903, 0.4861, 0.3374], ["O", 0.9646, 0.9359, 0.6517], ["Hf", 0.8191, 0.0797, 0.3468], ["H", 0.1042, 0.6484, 0.2203], ["H", 0.0739, 0.5002, 0.2113], ["H", 0.3413, 0.4681, 0.2283], ["H", 0.5091, 0.1505, 0.2302], ["H", 0.4408, 0.5502, 0.9195], ["H", 0.1658, 0.2198, 0.8786], ["H", 0.8313, 0.0463, 0.8431], ["H", 0.5321, 0.8694, 0.8111]]}, "structure_after_r2scan": {"lattice_angstrom": [[11.424, 0.0, 0.0], [-5.712, 9.894, 0.0], [0.0, 0.0, 25.645]], "sites_fractional": [["W", 0.1998, 0.678, 0.0631], ["Se", 0.8661, 0.3454, 0.9979], ["Se", 0.8675, 0.3458, 0.1284], ["W", 0.3664, 0.0114, 0.0638], ["Se", 0.0331, 0.679, 0.9983], ["Se", 0.0331, 0.6787, 0.1282], ["W", 0.2004, 0.1782, 0.0637], ["Se", 0.8669, 0.8453, 0.9983], ["Se", 0.8665, 0.8454, 0.129], ["W", 0.3656, 0.5111, 0.0632], ["Se", 0.0336, 0.1779, 0.9982], ["Se", 0.0333, 0.1791, 0.1283], ["W", 0.5332, 0.8455, 0.0635], ["Se", 0.2, 0.5119, 0.9974], ["Se", 0.1987, 0.5105, 0.1275], ["W", 0.5331, 0.3454, 0.0635], ["Se", 0.2003, 0.0119, 0.9985], ["Se", 0.2004, 0.012, 0.1292], ["W", 0.7006, 0.6789, 0.0635], ["Se", 0.3661, 0.344, 0.9984], ["Se", 0.3665, 0.3456, 0.1288], ["W", 0.8663, 0.0114, 0.0635], ["Se", 0.5338, 0.6788, 0.9987], ["Se", 0.5329, 0.6781, 0.1283], ["W", 0.7005, 0.1787, 0.0633], ["Se", 0.3666, 0.8453, 0.9983], ["Se", 0.3661, 0.8442, 0.1289], ["W", 0.8663, 0.5118, 0.0633], ["Se", 0.533, 0.1784, 0.9985], ["Se", 0.5339, 0.179, 0.1282], ["W", 0.0334, 0.8459, 0.0636], ["Se", 0.6995, 0.5118, 0.9983], ["Se", 0.7, 0.512, 0.1287], ["W", 0.0332, 0.3455, 0.0626], ["Se", 0.6999, 0.0119, 0.9983], ["Se", 0.6996, 0.0117, 0.1287], ["O", 0.9415, 0.182, 0.7162], ["Hf", 0.7539, 0.0522, 0.738], ["O", 0.1787, 0.559, 0.8322], ["O", 0.5745, 0.7837, 0.3871], ["Hf", 0.292, 0.6294, 0.2836], ["O", 0.1314, 0.4424, 0.3098], ["Mg", 0.4571, 0.9494, 0.2887], ["Mg", 0.9594, 0.9279, 0.3156], ["O", 0.1715, 0.9664, 0.4658], ["O", 0.9688, 0.4501, 0.7466], ["O", 0.0597, 0.1446, 0.4612], ["O", 0.1598, 0.9998, 0.3251], ["O", 0.7229, 0.8925, 0.7028], ["O", 0.4294, 0.0842, 0.251], ["Hf", 0.5178, 0.7181, 0.5396], ["Hf", 0.4735, 0.422, 0.3435], ["Hf", 0.1879, 0.5771, 0.5179], ["O", 0.4042, 0.1022, 0.7465], ["Hf", 0.191, 0.7363, 0.6532], ["O", 0.1187, 0.6288, 0.5848], ["O", 0.6485, 0.5673, 0.311], ["O", 0.1862, 0.3538, 0.7554], ["O", 0.2242, 0.3975, 0.6528], ["O", 0.0045, 0.125, 0.3226], ["Mg", 0.5788, 0.7307, 0.7387], ["Hf", 0.9631, 0.8198, 0.7089], ["Hf", 0.8305, 0.5122, 0.7293], ["Mg", 0.3372, 0.4798, 0.4338], ["O", 0.634, 0.0819, 0.3339], ["O", 0.3271, 0.5662, 0.5649], ["Hf", 0.1659, 0.8309, 0.3336], ["O", 0.3839, 0.5045, 0.89], ["Mg", 0.4013, 0.7729, 0.4087], ["O", 0.4848, 0.3782, 0.7002], ["O", 0.6108, 0.3521, 0.5179], ["O", 0.3396, 0.3701, 0.4955], ["O", 0.1548, 0.882, 0.6819], ["O", 0.8817, 0.9487, 0.5571], ["O", 0.8981, 0.6026, 0.5187], ["O", 0.9891, 0.4613, 0.454], ["Hf", 0.6809, 0.721, 0.4328], ["Hf", 0.1285, 0.6415, 0.7758], ["O", 0.7715, 0.9213, 0.2988], ["O", 0.5049, 0.6164, 0.6777], ["O", 0.1541, 0.3985, 0.4096], ["O", 0.2068, 0.7599, 0.489], ["Hf", 0.0311, 0.765, 0.4717], ["Hf", 0.248, 0.1785, 0.4621], ["O", 0.6318, 0.6242, 0.5072], ["Hf", 0.3629, 0.4496, 0.7098], ["O", 0.7614, 0.6527, 0.7105], ["Hf", 0.9722, 0.2623, 0.4479], ["O", 0.9265, 0.2815, 0.3719], ["O", 0.9563, 0.3778, 0.6355], ["O", 0.8428, 0.1436, 0.5074], ["O", 0.7287, 0.4226, 0.6613], ["O", 0.5077, 0.2638, 0.3463], ["O", 0.0307, 0.7133, 0.3964], ["Mg", 0.4658, 0.2405, 0.5704], ["O", 0.4317, 0.0469, 0.5538], ["O", 0.7889, 0.6105, 0.6022], ["O", 0.9713, 0.7569, 0.3009], ["O", 0.4135, 0.1503, 0.4502], ["O", 0.658, 0.7335, 0.5961], ["O", 0.2515, 0.1623, 0.5537], ["O", 0.2339, 0.6726, 0.364], ["O", 0.4882, 0.7933, 0.2836], ["O", 0.2664, 0.8317, 0.7732], ["O", 0.5045, 0.8688, 0.5644], ["O", 0.157, 0.2489, 0.8435], ["Mg", 0.5352, 0.4421, 0.4822], ["Hf", 0.8132, 0.7405, 0.5468], ["O", 0.6622, 0.8519, 0.4859], ["O", 0.5178, 0.1817, 0.6337], ["O", 0.0507, 0.9776, 0.7579], ["Hf", 0.9041, 0.2296, 0.5778], ["O", 0.2572, 0.7948, 0.2752], ["Mg", 0.8799, 0.9893, 0.4818], ["Hf", 0.2737, 0.4588, 0.8283], ["Hf", 0.534, 0.1325, 0.3881], ["O", 0.4034, 0.557, 0.3313], ["Hf", 0.6185, 0.5415, 0.645], ["O", 0.3671, 0.9689, 0.3568], ["Hf", 0.049, 0.4979, 0.3732], ["O", 0.4262, 0.5648, 0.7771], ["O", 0.4562, 0.4124, 0.5974], ["O", 0.0598, 0.1938, 0.5956], ["O", 0.2975, 0.2904, 0.395], ["Hf", 0.5345, 0.0187, 0.6163], ["O", 0.0349, 0.8443, 0.554], ["Hf", 0.3487, 0.9678, 0.4881], ["O", 0.7582, 0.5272, 0.4236], ["O", 0.9768, 0.6859, 0.7695], ["Mg", 0.2211, 0.9734, 0.7545], ["Mg", 0.3351, 0.1383, 0.3009], ["Hf", 0.0585, 0.3782, 0.6981], ["Mg", 0.671, 0.0309, 0.468], ["Mg", 0.7719, 0.9176, 0.628], ["O", 0.3394, 0.5432, 0.2257], ["O", 0.0996, 0.577, 0.2328], ["Mg", 0.4386, 0.9441, 0.7374], ["O", 0.3635, 0.6458, 0.4714], ["Hf", 0.557, 0.2444, 0.7092], ["O", 0.6871, 0.3581, 0.7647], ["O", 0.8169, 0.0468, 0.417], ["Hf", 0.1632, 0.2988, 0.3379], ["Mg", 0.0468, 0.1465, 0.7793], ["Hf", 0.8997, 0.517, 0.5998], ["O", 0.8529, 0.0695, 0.8076], ["O", 0.1987, 0.6082, 0.7052], ["O", 0.9826, 0.6354, 0.6678], ["O", 0.3919, 0.876, 0.662], ["O", 0.8412, 0.3593, 0.5497], ["O", 0.4843, 0.9551, 0.444], ["O", 0.3133, 0.3028, 0.2941], ["O", 0.0963, 0.3728, 0.5263], ["O", 0.5244, 0.5251, 0.4153], ["Hf", 0.7768, 0.4056, 0.4775], ["Hf", 0.6125, 0.7399, 0.317], ["Hf", 0.0651, 0.0135, 0.5879], ["O", 0.5595, 0.8829, 0.7758], ["O", 0.6201, 0.0936, 0.7067], ["O", 0.7407, 0.0765, 0.6135], ["Hf", 0.2576, 0.3568, 0.5737], ["O", 0.8757, 0.8113, 0.4694], ["O", 0.7973, 0.7731, 0.3692], ["Hf", 0.8358, 0.6139, 0.348], ["O", 0.7012, 0.223, 0.4395], ["O", 0.9084, 0.4955, 0.3296], ["O", 0.9477, 0.9239, 0.6499], ["Hf", 0.8106, 0.0866, 0.3437], ["H", 0.0837, 0.652, 0.24], ["H", 0.0151, 0.4921, 0.235], ["H", 0.3322, 0.4561, 0.2307], ["H", 0.5013, 0.1559, 0.2317], ["H", 0.4628, 0.5484, 0.9115], ["H", 0.1544, 0.2155, 0.8782], ["H", 0.8229, 0.0365, 0.8422], ["H", 0.5287, 0.8643, 0.8114]]}, "definitions": "The barrier for holes is the channel's valence edge less the insulator's, and that for electrons is the insulator's conduction edge less the channel's. By our own rule, the glass's valence edge passes over one filled level for every 20 anions, which in oxides usually puts it 0.2 to 0.7 eV under the highest, and with nitrogen can put it further. Its conduction edge passes over up to as many empty levels that are spread over fewer than ten atoms.", "run_times": ["r²SCAN and HSE06 on the channel in our DFT code, 2 runs (3 to 12 atoms): 24 to 45 s each on 16 vCPUs (AMD EPYC, Intel Xeon).", "melt, quench and vibrations of the glass with PET-MAD, 6 runs (108 atoms): 838 to 2,374 s each on 4 vCPUs (AMD EPYC, Intel Xeon).", "r²SCAN relaxation of the glass in our DFT code, 6 runs (108 atoms): 96 to 877 s each on 16 vCPUs (AMD EPYC).", "levels of the glass in our DFT code, once with HSE06 and twice with dielectric-dependent PBE0, 6 runs (108 atoms): 447 to 866 s each on 16 vCPUs (AMD EPYC).", "melt and quench of the film with PET-MAD, 16 runs (139 atoms): 1,595 to 2,445 s each on 4 vCPUs (AMD EPYC).", "relaxation of the sheet on the film with PET-MAD and D3, 16 runs (175 atoms): 423 to 785 s each on 4 vCPUs (AMD EPYC).", "r²SCAN+rVV10 relaxation of the stack in our DFT code, 16 runs (175 atoms): 116 to 274 s each on 16 vCPUs (AMD EPYC, Intel Xeon)."]}